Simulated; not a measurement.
{"material": "amorphous Ge₄₄Si₂₂Se₃₄", "nominal_atomic_percent": {"Ge": 44.0, "Se": 34.0, "Si": 22.0}, "how_its_cells_were_made": "A learned potential (a NEP) cooled 6 melts of about 100 atoms (starting temperature 1200 K) at 0.7 K/ps, under 0.3 GPa, and another, PET-MAD, annealed them. VASP, in r²SCAN+rVV10 without spin, then relaxed each glass's atoms and volume at 0 K. The melts were cooled under a load, which was chosen to bring six trial glasses near their measured densities. So fast a quench leaves more disorder than a real glass has, and the composition may really crystallise or unmix.", "cell": "Number 4 of 6. One cell's values scatter about the glass's.", "atoms_in_the_cell": {"Ge": 44, "Se": 34, "Si": 22}, "structure": {"method": "A learned potential's quench, last relaxed in r²SCAN+rVV10 by our DFT code.", "cubic_cell_side_angstrom": 13.454, "positions_angstrom": {"Ge": [[2.98, 8.52, 12.45], [13.1, 9.5, 9.9], [0.87, 5.13, 7.5], [10.78, 8.64, 10.69], [12.87, 2.49, 3.07], [13.06, 7.28, 1.16], [9.56, 10.54, 11.83], [13.04, 5.53, 11.24], [2.25, 9.13, 6.43], [11.66, 13.18, 10.66], [6.42, 0.07, 4.29], [6.76, 10.08, 3.54], [1.73, 8.25, 10.36], [9.07, 12.56, 7.77], [3.42, 6.44, 4.33], [2.03, 6.93, 0.64], [4.75, 7.21, 11.35], [7.4, 7.76, 3.16], [9.41, 9.29, 5.95], [5.92, 6.53, 7.49], [5.1, 1.29, 6.33], [12.98, 3.27, 12.19], [7.66, 9.65, 13.16], [1.69, 5.81, 9.9], [5.47, 3.71, 10.08], [7.74, 4.62, 10.64], [9.23, 12.42, 10.28], [3.33, 8.04, 2.42], [6.08, 10.8, 1.24], [6.55, 13.15, 1.72], [12.57, 9.5, 2.16], [5.71, 11.29, 5.46], [11.71, 7.12, 12.57], [9.32, 2.76, 11.02], [11.37, 5.31, 9.41], [6.79, 11.53, 7.77], [3.17, 3.89, 4.19], [8.29, 7.13, 7.12], [5.53, 7.06, 1.66], [6.54, 7.5, 12.92], [3.81, 10.54, 0.27], [5.95, 1.26, 10.64], [10.35, 10.6, 2.19], [3.03, 4.67, 0.07]], "Se": [[9.16, 8.56, 1.34], [6.8, 3.71, 0.16], [1.51, 1.72, 1.94], [12.67, 5.37, 2.6], [0.54, 10.02, 3.96], [7.06, 2.71, 6.85], [12.18, 6.45, 7.56], [10.75, 2.57, 6.94], [13.4, 9.6, 7.32], [3.15, 12.13, 3.31], [10.26, 10.34, 7.86], [6.89, 9.64, 9.37], [8.86, 13.13, 4.6], [5.29, 7.55, 5.43], [2.27, 1.31, 11.72], [12.03, 13.14, 13.0], [5.27, 13.34, 8.69], [11.51, 0.45, 2.59], [0.76, 2.06, 5.14], [12.09, 12.87, 6.63], [8.86, 5.28, 5.74], [3.5, 3.61, 6.78], [11.04, 8.03, 4.68], [1.52, 6.96, 5.75], [9.09, 6.41, 9.49], [2.46, 12.58, 7.01], [3.29, 9.35, 8.72], [0.36, 11.93, 9.94], [5.5, 3.64, 3.43], [4.33, 11.69, 11.65], [4.66, 0.99, 0.94], [0.57, 10.62, 0.58], [9.34, 3.29, 3.0], [0.78, 1.87, 8.61]], "Si": [[10.84, 3.01, 9.19], [8.89, 10.93, 4.1], [10.14, 5.48, 0.01], [1.56, 2.75, 13.4], [5.22, 8.1, 9.19], [9.38, 6.61, 3.98], [4.33, 0.43, 12.23], [10.35, 5.24, 2.33], [7.91, 5.58, 12.79], [8.17, 0.74, 11.53], [10.11, 12.0, 0.21], [12.6, 1.92, 10.22], [5.52, 4.15, 7.7], [12.82, 1.59, 6.81], [10.09, 1.81, 1.38], [2.21, 10.33, 2.19], [0.38, 11.86, 7.61], [5.11, 4.67, 1.43], [3.34, 11.17, 5.39], [3.72, 5.06, 11.21], [10.73, 3.24, 12.99], [8.53, 0.3, 0.43]]}}, "density": {"method": "The volume that VASP's r²SCAN+rVV10 gave after the learned potential's quench.", "known_error": "It was about 4% under the measured density in 32 chalcogenide glasses and films.", "g_per_cm3": 4.43}, "thermal_conductivity": {"method": "Calculated by the harmonic theory of Allen and Feldman, in r²SCAN+rVV10 without spin, by our plane-wave PAW DFT code. That relaxed the cell's atoms again at its volume, to 0.003 eV/Å, and found its force constants by perturbation theory, at 300 eV and Γ. They were interpolated to 4×4×4 wavevectors, with the long-ranged forces of the Born charges. A mode's diffusivity sums its couplings to the others by the heat flux, and we gave that sum's delta function a Gaussian's standard deviation of 0.55 meV, which is four spacings of the lower half of the modes. The modes have Bose–Einstein statistics, and the structure is frozen at every temperature. Anharmonicity, the long free paths of sound waves, any electrons' heat and a film's interfaces are left out.", "known_error": "It usually reads low, and it failed its check on changes. For about 35 chalcogenide glasses and films at room temperature, it gave a median of about 0.75 of the measured value, and 0.6 to 1.15 for eight in ten. Most bulk selenides read about 0.7, as did Ge₂Sb₂Te₅, the best-measured film, while one laboratory's films and two Te-rich glasses mostly read high. It followed the changes among bulk Ge–Ga–Se glasses, but among like tellurides it did worse than assuming none. Other temperatures are unchecked, and many such glasses soften or crystallise below 600 K.", "at_300_k_w_per_m_k": 0.261, "along_x_y_and_z_at_300_k_w_per_m_k": [0.27, 0.245, 0.268], "by_temperature_w_per_m_k": {"100 K": 0.221, "150 K": 0.243, "200 K": 0.253, "250 K": 0.258, "300 K": 0.261, "400 K": 0.264, "500 K": 0.266, "600 K": 0.267}}, "dielectric_response": {"method": "Perturbation theory in r²SCAN+rVV10 by our DFT code, on one shifted k-point, with the ions' part from the harmonic modes at Γ. One soft mode can dominate that part in a cell.", "known_error": "These weren't checked against measurements, and defect levels in a quenched cell's gap can inflate them. In 99 chalcogenide cells the electronic constant was a median 6% above that of a method in VASP, and the static one 9%. In this cell, the program warned that the k-points may be too few for this response.", "electronic_dielectric_constant": 13.8, "static_dielectric_constant": 19.7, "mean_born_charges_e": {"Ge": 0.86, "Se": -1.94, "Si": 1.28}}, "run_times": ["r²SCAN+rVV10 relaxation, perturbation theory with a field and Allen–Feldman sums in our DFT code (100 atoms): 711 s on 16 vCPUs (AMD EPYC)."]}